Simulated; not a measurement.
{"material": "amorphous B₄₆Si₂₆P₁₈Al₁₀ oxide", "family": "silicate glasses and oxynitrides", "design": {"base": "B", "second": "P", "second_percent": 18, "third": "Al", "third_percent": 10, "fourth": "Si", "fourth_percent": 26, "nitrogen": 0}, "nominal_atomic_percent": {"Al": 3.56, "B": 16.37, "O": 64.41, "P": 6.41, "Si": 9.25}, "method": "One cell of this glass, which learned potentials quenched from the melt and DFT then relaxed. One cell's values scatter about the glass's. Springs kept the hot anions from pairing. So fast a quench leaves more disorder than a real glass has, and the composition may really crystallise or unmix. VASP then calculated the cells in r²SCAN+rVV10 at one k-point, without spin. A cell counts as relaxed if no force is over 0.15 eV/Å. A learned potential proposes how the ions follow a strain or a field, and directions in which it slides are pinned. That can leave one cell's modulus a fifth too high. The moduli are Voigt's averages, an upper bound. Neighbours are counted within 1.32 times the cation's usual distance to its three nearest anions, and their means are over the cations. The mean bond length averages each kind of bond's median. The formation energy is from the elements' crystals and molecules, whose runs had their own cutoff and k-meshes, with no correction. The electrons' responses are plain r²SCAN's. The spectrum is of independent electrons on a finer mesh, with the empty bands raised by HSE06's shift. Tauc's line is fitted where α is 30,000 to 200,000 per cm, and no gap is given where it ends well below the cells' lowest transitions. The index is at 633 nm, from ε∞ in a finite field, with that spectrum's dispersion.", "check_against_measurements": {"summary": "Against measurements on dense films and bulk glasses of oxides and oxynitrides, this method's mean error, and its root-mean-square error in a change, were: density 1% low and 5% (45 cases); Young's modulus 18% low and 21% (29 cases); index 1% high and 3% (34 cases); dielectric constant κ 3% low and 37% (76 cases); Tauc gap 13% low and 23% (31 cases, and 1 with no value). Over amorphous materials of all sorts, they were 1% high and 2% for 50 bond lengths, and 1% high and 13% for 53 coordination numbers. No formation energy or thermal conductivity was compared.", "properties": {"density": {"bar": "met", "least_change_taken_as_resolved": "12%"}, "Young's modulus": {"bar": "missed, with an error in a change of 21% (23% among films), against a bar of 11% and 64% for predicting no change", "least_change_taken_as_resolved": "26%"}, "refractive index": {"bar": "missed, with an error in a change of 4.1% among films, against a bar of 3.5% and 19% for predicting no change", "least_change_taken_as_resolved": "7%"}, "dielectric constant κ": {"bar": "missed, with an error in a change of 37% (45% among films), against a bar of 15% and 90% for predicting no change", "least_change_taken_as_resolved": "57%"}, "Tauc gap": {"bar": "missed, with an error in a change of 23%, against a bar of 9% and 39% for predicting no change", "least_change_taken_as_resolved": "26%"}, "mean bond length": {"bar": "missed, with an error in a change of 2.7% among films, against a bar of 2% and 22% for predicting no change", "least_change_taken_as_resolved": "4%"}, "mean coordination number": {"bar": "missed, with an error in a change of 13% (15% among films), against a bar of 10% and 69% for predicting no change", "least_change_taken_as_resolved": "17%"}}}, "atoms_in_the_cell": {"Al": 4, "B": 16, "O": 63, "P": 6, "Si": 9}, "density_g_per_cm3": 2.31, "youngs_modulus_gpa": 58.224, "mean_coordination": 3.657, "mean_bond_length_angstrom": 1.531, "formation_energy_ev_per_atom": -2.666, "static_dielectric_constant": 4.335, "refractive_index": 1.513, "tauc_gap_ev": 7.569, "bulk_modulus_gpa": 35.611, "shear_modulus_gpa": 23.717, "electronic_dielectric_constant": 2.264, "hse06_gap_between_levels_at_gamma_ev": 6.452, "failures": [], "structure_from_the_learned_potential": {"cubic_cell_side_angstrom": 10.823, "positions_angstrom": {"Al": [[5.117, 9.313, 9.509], [1.774, 1.577, 3.219], [8.116, 5.312, 7.66], [6.734, 2.304, 2.806]], "B": [[4.095, 3.718, 7.098], [5.151, 10.217, 6.85], [8.59, 9.459, 10.628], [10.505, 5.834, 1.293], [7.595, 7.358, 2.244], [3.566, 1.232, 7.492], [2.798, 5.88, 0.148], [0.328, 5.728, 5.349], [5.194, 3.028, 4.999], [4.476, 4.171, 10.784], [5.928, 3.894, 8.825], [2.541, 8.427, 10.371], [3.662, 8.507, 2.599], [10.181, 2.306, 4.526], [5.57, 8.167, 1.036], [8.975, 4.345, 5.002]], "O": [[8.291, 4.543, 6.186], [4.715, 0.441, 7.627], [10.571, 5.844, 10.764], [5.446, 3.028, 3.69], [10.813, 6.967, 1.963], [7.375, 4.006, 8.83], [4.38, 8.236, 3.716], [4.259, 8.463, 1.364], [1.362, 9.216, 5.921], [10.805, 9.607, 2.238], [9.528, 3.654, 10.292], [6.052, 2.21, 5.835], [8.547, 9.61, 9.286], [3.941, 5.364, 10.389], [7.673, 1.678, 10.12], [7.186, 0.965, 3.929], [4.212, 3.651, 5.656], [9.324, 8.5, 0.381], [3.854, 6.736, 5.86], [6.053, 10.539, 5.758], [8.973, 2.978, 4.46], [7.889, 10.388, 0.588], [9.635, 5.439, 8.539], [7.159, 6.752, 7.824], [3.969, 9.462, 6.05], [5.776, 9.158, 7.775], [8.293, 5.19, 3.922], [10.406, 4.717, 5.008], [8.271, 8.921, 6.832], [9.891, 4.766, 1.959], [10.733, 6.994, 5.705], [2.445, 0.522, 7.115], [5.414, 3.535, 10.024], [2.195, 5.115, 1.165], [6.124, 7.872, 5.621], [1.737, 5.498, 5.387], [7.753, 6.054, 1.718], [5.751, 0.066, 10.126], [7.706, 3.566, 2.019], [6.341, 1.322, 1.386], [8.622, 8.042, 2.829], [2.387, 8.903, 2.708], [3.573, 2.537, 7.715], [0.109, 1.974, 3.496], [1.931, 7.023, 7.358], [9.25, 2.344, 8.112], [10.573, 1.855, 5.808], [2.466, 0.487, 4.499], [3.858, 5.355, 3.018], [6.418, 7.945, 2.077], [0.982, 4.257, 9.23], [4.171, 3.592, 1.156], [1.912, 0.562, 1.818], [5.381, 4.14, 7.664], [10.081, 10.785, 7.528], [3.148, 4.864, 7.398], [5.984, 8.249, 10.587], [10.607, 8.358, 7.954], [8.098, 0.919, 6.288], [2.447, 3.192, 2.872], [3.454, 8.906, 9.492], [1.672, 9.3, 0.179], [2.315, 7.08, 10.62]], "P": [[6.859, 0.983, 5.402], [10.499, 4.768, 9.62], [6.848, 0.655, 0.146], [8.414, 4.834, 2.457], [2.687, 5.962, 6.503], [3.188, 4.338, 2.203]], "Si": [[4.574, 8.059, 5.256], [9.927, 8.323, 1.9], [0.729, 7.959, 6.719], [8.461, 2.871, 9.382], [9.557, 1.342, 6.902], [9.378, 9.399, 7.916], [6.895, 8.091, 7.028], [2.446, 10.418, 5.799], [1.52, 9.862, 1.689]]}}, "structure_relaxed_by_dft": {"cubic_cell_side_angstrom": 10.748, "positions_angstrom": {"Al": [[5.117, 9.382, 9.547], [1.668, 1.603, 3.22], [8.031, 5.187, 7.586], [7.182, 2.4, 2.995]], "B": [[4.224, 3.735, 6.998], [5.028, 10.071, 6.876], [8.545, 9.411, 10.501], [10.658, 5.874, 1.173], [7.632, 7.287, 2.129], [3.495, 1.246, 7.401], [2.786, 5.88, 0.147], [0.274, 5.445, 5.454], [5.272, 3.142, 4.883], [4.485, 4.175, 0.065], [5.996, 3.773, 8.869], [2.544, 8.432, 10.3], [3.681, 8.538, 2.586], [9.911, 2.251, 4.356], [5.583, 8.102, 1.051], [8.779, 4.358, 4.849]], "O": [[8.064, 4.542, 6.017], [4.623, 0.421, 7.623], [10.569, 5.893, 10.554], [5.862, 3.299, 3.703], [0.142, 7.033, 1.836], [7.445, 3.923, 8.856], [4.413, 8.307, 3.705], [4.282, 8.476, 1.356], [1.253, 9.087, 5.926], [10.74, 9.647, 2.207], [9.696, 3.637, 10.191], [5.552, 1.915, 5.597], [8.381, 9.57, 9.163], [3.975, 5.38, 10.405], [7.76, 1.675, 10.151], [7.185, 0.827, 4.005], [4.402, 3.901, 5.571], [9.367, 8.483, 0.259], [3.343, 6.743, 5.547], [5.972, 10.283, 5.781], [8.66, 2.924, 4.215], [7.915, 10.304, 0.626], [9.63, 5.315, 8.335], [7.043, 6.583, 7.907], [3.82, 9.367, 6.069], [5.66, 9.05, 7.816], [8.32, 5.231, 3.716], [10.228, 4.509, 4.976], [8.053, 8.692, 6.744], [10.075, 4.808, 1.893], [10.698, 6.772, 5.67], [2.343, 0.512, 7.124], [5.453, 3.546, 10.084], [2.095, 5.085, 1.118], [5.807, 7.562, 5.773], [1.585, 5.029, 5.788], [7.957, 6.066, 1.478], [5.753, 0.189, 10.235], [7.904, 3.584, 1.81], [6.562, 1.393, 1.575], [8.606, 8.052, 2.695], [2.4, 8.925, 2.691], [3.49, 2.575, 7.425], [10.715, 1.977, 3.352], [1.849, 6.911, 7.44], [9.322, 2.242, 8.111], [10.204, 1.805, 5.637], [2.262, 0.488, 4.518], [3.684, 5.416, 3.014], [6.36, 7.675, 2.082], [1.142, 4.37, 9.04], [4.082, 3.592, 1.233], [1.937, 0.658, 1.796], [5.514, 3.86, 7.658], [9.83, 10.587, 7.239], [3.475, 5.013, 7.438], [6.037, 8.275, 10.546], [10.396, 8.206, 7.895], [7.71, 1.135, 6.466], [2.347, 3.226, 2.931], [3.475, 8.914, 9.45], [1.663, 9.302, 0.17], [2.318, 7.082, 10.548]], "P": [[6.632, 0.862, 5.396], [10.555, 4.786, 9.447], [6.914, 0.715, 0.301], [8.564, 4.861, 2.254], [2.608, 5.859, 6.58], [3.069, 4.353, 2.221]], "Si": [[4.361, 7.96, 5.229], [9.933, 8.336, 1.794], [0.655, 7.805, 6.71], [8.571, 2.821, 9.387], [9.303, 1.29, 6.827], [9.163, 9.24, 7.784], [6.684, 7.89, 7.087], [2.299, 10.326, 5.814], [1.534, 9.882, 1.671]]}}, "run_times": ["melt and quench on the learned potential PET-MAD-S 1.6 (with VASP's single points, to correct its pressure), 6 runs (98 to 101 atoms): 5,558 to 10,065 s each on 4 vCPUs (AMD EPYC).", "r²SCAN+rVV10 relaxation in VASP, 6 runs (98 to 101 atoms): 299 to 1,452 s each on 16 vCPUs (AMD EPYC, Intel Xeon).", "r²SCAN response to a field in VASP, 4 runs (98 to 101 atoms): 1,039 to 1,450 s each on 16 vCPUs (AMD EPYC, Intel Xeon).", "r²SCAN response to a field in VASP (again, by damped steps, as the Born charges had missed their sum rule), 2 runs (98 to 99 atoms): 1,577 to 1,958 s each on 16 vCPUs (AMD EPYC).", "r²SCAN+rVV10 force constants in VASP, 4 runs (98 to 101 atoms): 504 to 958 s each on 16 vCPUs (AMD EPYC, Intel Xeon).", "r²SCAN+rVV10 elastic constants in VASP, 6 runs (98 to 101 atoms): 701 to 1,150 s each on 16 vCPUs (AMD EPYC, Intel Xeon).", "HSE06 levels in VASP, 4 runs (98 to 101 atoms): 95 to 309 s each on 16 vCPUs (AMD EPYC, Intel Xeon).", "r²SCAN optical spectrum in VASP, 4 runs (98 to 101 atoms): 323 to 621 s each on 16 vCPUs (AMD EPYC, Intel Xeon)."]}